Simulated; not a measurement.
{"formula": "Cs2EuBr4", "space_group": "I4/mmm", "property": "band gap", "method": {"name": "HSE06, without phonons or spin–orbit coupling", "program": "our DFT code", "known_error": "In our tests on three rock-salt chalcogenides of divalent europium, HSE06's gap was 1 to 1.5 eV narrower than the measured one, and we have no test on its other compounds."}, "notes": ["With divalent europium this gap depends on the code: VASP's is usually about 0.3 eV narrower than our DFT code's.", "HSE06 with spin–orbit coupling isn't set up here for magnets.", "The remaining notes are on the crystal's structure and ground state.", "r²SCAN can make the volume of a compound of divalent Eu 5% too small.", "r²SCAN puts europium's filled 4f states too high, so the real gap may be much wider than r²SCAN's.", "r²SCAN+rVV10 can choose the wrong magnetic order, or give one to a crystal that really has none."], "caution": "The crystal's structure or ground state is in some doubt; see the notes after the results.", "values": {"band_gap_eV": 2.98, "gap_type": "direct", "valence_top_at": "Γ", "conduction_bottom_at": "Γ", "least_direct_gap_eV": 2.98, "band_gap_with_spin_orbit_eV": null}, "structure": {"cell": {"a": 5.814, "c": 18.002}, "sites": [["Cs", "4e", 0, 0, 0.3604], ["Eu", "2a", 0, 0, 0], ["Br", "4c", 0, 0.5, 0], ["Br", "4e", 0, 0, 0.1652]], "relaxed_in": "r²SCAN+rVV10", "starting_structure": "a calculated one, made by putting other elements into a structure from the Materials Project or the Crystallography Open Database and relaxing it with the learned potential PET-OMat"}, "ground_state": {"method": "r²SCAN+rVV10", "program": "our DFT code", "energy_above_hull_meV_per_atom": 41, "band_gap_eV": 1.05, "magnetic_order": "ferromagnetic", "kind_of_order_is_decided_in_this_method": false}, "notes_on_the_results": {"notes": ["Both edges belong to the majority spin.", "The remaining notes are on the crystal's structure and ground state.", "The magnetic order is undecided, since the lowest states are too close to rank with confidence."]}, "run_times": {"this_property": ["Our DFT code, HSE06 single point with band energies (7 atoms, 32 k-points, bands at 2 k-points, spin-polarised): 15 s on 16 vCPUs (Intel Xeon)."]}}